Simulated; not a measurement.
{"formula": "C16H30Cl4N4O2U", "space_group": "P-1", "property": "refractive index and optical absorption", "method": {"name": "r²SCAN+rVV10 by independent particles, moved to HSE06's gap, without excitons, local fields, phonons or spin–orbit coupling", "program": "dft", "known_error": "In our tests on three crystals of molecules or rare-gas atoms the refractive index was 6 to 9% too high, partly because their relaxed cells are denser than the measured ones."}, "notes": ["The onsets rest on HSE06's gap, which is too narrow in such crystals, and leave out excitons, which lower a real edge and so take back much of that error, or reverse it. In our two tests, that gap lay 0.3 and 0.4 eV above the measured edge of absorption.", "Coordinates of k are in the reciprocal axes of the conventional cell.", "The remaining notes are on the crystal's structure and ground state.", "In a crystal of molecules, the gap in r²SCAN+rVV10 was typically 35 to 45% narrower than by G₀W₀ in our tests.", "With spin–orbit coupling a gap in r²SCAN+rVV10 is usually too narrow, so it needn't be nearer the real one than the gap without."], "caution": "Some of these results are doubtful; see the notes after them.", "structure": {"cell": {"a": 8.848, "b": 8.781, "c": 8.891, "alpha": 75.56, "beta": 68.03, "gamma": 64.43}, "sites": [["N", "2i", 0.224, 0.291, 0.2103], ["N", "2i", 0.2583, 0.078, 0.3964], ["H", "2i", 0.1477, 0.3508, 0.003], ["H", "2i", 0.158, 0.5301, 0.7511], ["H", "2i", 0.145, 0.5234, 0.0758], ["H", "2i", 0.1674, 0.9069, 0.5781], ["H", "2i", 0.1927, 0.4799, 0.3441], ["H", "2i", 0.2351, 0.2038, 0.5855], ["H", "2i", 0.2665, 0.0459, 0.1609], ["H", "2i", 0.3169, 0.5622, 0.5691], ["H", "2i", 0.3203, 0.8226, 0.3925], ["H", "2i", 0.3394, 0.3537, 0.6613], ["H", "2i", 0.3547, 0.6198, 0.8163], ["H", "2i", 0.3931, 0.8689, 0.5325], ["H", "2i", 0.4688, 0.2348, 0.9051], ["H", "2i", 0.481, 0.3779, 1.0024], ["H", "2i", 0.4581, 0.5377, 0.292], ["U", "1a", 0, 0, 0], ["C", "2i", 0.2193, 0.3907, 0.052], ["C", "2i", 0.2156, 0.3489, 0.3446], ["C", "2i", 0.2367, 0.215, 0.4617], ["C", "2i", 0.2514, 0.1263, 0.2438], ["C", "2i", 0.2988, 0.4838, 0.6859], ["C", "2i", 0.2869, 0.9075, 0.4802], ["C", "2i", 0.4049, 0.4908, 0.7836], ["C", "2i", 0.4045, 0.3654, 0.9373], ["O", "2i", 0.0469, 0.826, 0.8987], ["Cl", "2i", 0.1259, 0.7886, 0.2353], ["Cl", "2i", 0.32, 0.0073, 0.8404]], "relaxed_in": "r²SCAN+rVV10", "starting_structure": "a measured one from the Crystallography Open Database"}, "values": {"refractive_index_at_long_wavelengths": 1.66, "electronic_permittivity": 2.75, "refractive_index_at_589_nm": 1.68, "refractive_index_at_589_nm_by_polarisation": {"nearly perpendicular to the bc plane": 1.62, "at 27° from b": 1.7, "at 42° from c": 1.73}, "birefringence_at_long_wavelengths": 0.108, "birefringence_at_589_nm": 0.115, "abbe_number": 37, "onset_of_direct_absorption_at_1_per_μm_eV": 4.16, "onset_above_band_gap_eV": 0.22, "onset_of_direct_absorption_at_10_per_μm_eV": 4.57, "direct_absorption_at_589_nm_per_μm": 0, "efficiency_of_an_ideal_solar_cell_0.5_μm_thick_by_direct_absorption_percent": 0.0}, "ground_state": {"method": "r²SCAN+rVV10", "program": "dft", "energy_above_hull_meV_per_atom": 153, "magnetic_order": "none"}, "notes_on_the_results": {"notes": ["Every transition is moved up by 1.42 eV, which makes the least direct gap 3.94 eV, as in HSE06. That is also its band gap.", "The transition across r²SCAN+rVV10's least direct gap, at the zone-boundary point k = (0.5, 0.5, 0.5), is forbidden or nearly so: its Kane energy 2|p|²/m is under 0.01 eV. The first transition at that point whose mean Kane energy is 1 eV or more lies 2.67 eV higher.", "Some polarisation reaches 1 per μm at 4.13 eV, and each has done so by 5.32 eV. But they don't all reach it at once until 5.66 eV.", "Up to 11 eV, the mean ε₂, smoothed by 0.1 eV, has 6 peaks, of which the lowest in energy and the most prominent are 1.1 at 4.7 eV, 1.6 at 6.7 eV, 2.7 at 7.6 eV and 1.7 at 8.3 eV.", "Local fields, which are strong in a molecule or a molecular ion, would lower the index most along its bonds, and can halve the birefringence, though they hardly changed a carbonate's. With an empty 5f shell, the real absorption can begin far under HSE06's gap. UO₃'s begins about 1 eV under it (Wei et al., Chem. Sci. 16, 6744, 2025), and uranyl salts absorb from 2.5 eV (Skrodzki et al., Sci. Rep. 8, 11629, 2018), though our HSE06 gives UO₂F₂ a gap of 5.0 eV. If p, d or f levels of uranium form a band edge, spin–orbit coupling mixes them, which can brighten a weak or forbidden transition, though not one that parity forbids, and can shrink the spread between polarisations. r²SCAN+rVV10 misplaces the f levels of uranium, so the transitions from or to them are unreliable.", "Spin–orbit coupling, which is left out, narrows the least direct gap by 0.27 eV, and may move the onsets by as much.", "A uranyl group also absorbs light from about 2.5 eV (Skrodzki et al., 2018, Sci. Rep. 8, 11629), by an excitation within the group, which a band gap leaves out."]}, "run_times": {"this_property": ["HSE06 single point with band energies (57 atoms, 3×3×3 k-mesh, bands at 8 k-points): 8.1 min on 32 vCPUs (Intel Xeon).", "r²SCAN+rVV10 single point with independent-particle optics (57 atoms, 36 k-points, 235 bands, k·p interpolation between the k-points): 71 s on 16 vCPUs (Intel Xeon).", "r²SCAN+rVV10 single point with independent-particle optics (57 atoms, 36 k-points, 1 k-point for the optics, 92 empty bands): 79 s on 16 vCPUs (Intel Xeon).", "Together these used 5.0 vCPU-hours."]}}